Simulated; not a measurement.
{"formula": "MnPtTiO6", "space_group": "P-31c", "property": "magnetocrystalline anisotropy and orbital moments", "method": {"name": "r²SCAN with spin–orbit coupling, in the projected form, by second variation, without the spins' canting", "program": "dft", "known_error": "On insulators with first-row d³ or high-spin d⁵ ions in our tests, it missed the measured anisotropy by up to 0.35 meV per magnetic atom. On eight of those in the DFT code, second variation missed by up to 0.13 meV, which was half of that crystal's measured value, and gave the wrong sign for one with a tiny anisotropy. r²SCAN has no unique form for spins that can tilt. On 60 random magnets with small cells, in the DFT code but with older PAW data and coarser k-meshes, the spin–orbit part in its multicollinear form, which we trust less, differed from the projected form's by a median of 21%, and had the other sign for 6."}, "notes": ["In the calculated order, spins are opposed in all of the Mn–Mn pairs at 4.31 Å and in none at 4.89 Å. The real crystal's pattern can be another.", "Spin–orbit coupling is added to the collinear state by second variation. In r²SCAN the spin moments within atomic spheres are Mn ±2.47 μB. This calculation leaves out the U, so its moments and gap differ from the ground state's. Without spin–orbit coupling, and on a rough k-mesh, the gap is about 1.1 eV.", "With so heavy an element, second variation can be a third off a self-consistent result.", "The anisotropy is for 0 K, and includes the dipolar energy. We haven't tested the orbital moments against measurements.", "The remaining notes are on the crystal's structure and ground state.", "In our tests on oxides, the gap in r²SCAN with a U missed measured ones by 0.5 eV on average, and was about as often too wide as too narrow.", "r²SCAN+U can choose the wrong magnetic order, or give one to a crystal that really has none."], "structure": {"cell": {"a": 4.892, "c": 8.624}, "sites": [["Mn", "2b", 0, 0, 0], ["Pt", "2c", "1/3", "2/3", 0.25], ["Ti", "2d", "2/3", "1/3", 0.25], ["O", "12i", 0.0103, 0.3318, 0.6227]], "relaxed_in": "r²SCAN+U (U = 1.7 eV on Mn and 1.4 eV on Ti)", "starting_structure": "a calculated one from the Alexandria database"}, "values": {"anisotropy_constant_MJ_per_m3": 0.18, "anisotropy_energy_meV_per_magnetic_atom": 0.1, "easy_axis": "c", "direction_is_clear_of_the_known_error": false, "orbital_moments_μB": {"spins along c": {"Mn": 0.003}, "spins along [1 −1 0]": {"Mn": 0.011}}}, "ground_state": {"method": "r²SCAN+U", "program": "dft", "energy_above_hull_meV_per_atom": 102, "magnetic_order": "antiferromagnetic"}, "notes_on_the_results": {"notes": ["The easy axis comes out as c. Spins at right angles to it, along [1 −1 0], cost 0.101 meV per magnetic atom more, so K = 0.182 MJ/m³, to within about 0.010 from the k-points and their smearing. In our tests on insulators semilocal functionals have missed by as much as this K, so which direction is easiest is in some doubt.", "In meV per magnetic atom, the energy along [1 −1 0] less that along c is made of +0.137 from spin–orbit coupling in second variation and −0.036 from the dipolar fields between the atoms (without a sample's shape). Half the change in each element's spin–orbit energy is Mn +0.121, Pt +0.041, Ti +0.001, O −0.001. That splits what two elements cause together equally between them, and would add up to the first part if second order were exact.", "Orbital moments are means over a site's atoms, projected on orthogonalised (Löwdin) atomic orbitals, in second variation, and positive where parallel to the atom's spin.", "The dipolar part is summed over the spin density of the run without spin–orbit coupling. It leaves out each atom's field on itself, taking an atom to be all the points that lie nearest to it. With touching spheres as the atoms, it would be −0.034 meV per magnetic atom, in place of −0.036.", "In its projected form, r²SCAN sees the spin density only along the direction that is being tested, so a tilt of the spins away from that direction has no exchange field. Symmetry lets the spins cant when they lie along some of these directions. The projected form leaves out the energy of that canting, which can exceed the whole anisotropy, and reverse its sign. Second variation in the multicollinear form, which includes canting but can also give an ion a false anisotropy, above all one of spin ½, would make the whole energy along [1 −1 0] less that along c +0.137 meV per magnetic atom, in place of +0.101.", "The finest k-mesh has 600 points, with a smearing of 0.05 eV. The directions are compared by their free energies at that smearing. The PAW data and the cutoff, of 627 eV, are the defaults of the DFT code."]}, "run_times": {"this_property": ["r²SCAN single point (18 atoms, 75 k-points, spin-polarised): 28 s on 4 vCPUs (Intel Xeon).", "NumPy and SciPy, dipolar sum over the spin density: 19 s on 4 vCPUs (Intel Xeon).", "r²SCAN single point with force-theorem magnetic anisotropy, continued from the converged state, 2 runs (18 atoms, 75 k-points, 600-point k-mesh for the non-self-consistent bands, spin-polarised): 5.7 to 6.2 min each on 4 vCPUs (Intel Xeon).", "Together these used 51 vCPU-minutes."]}}